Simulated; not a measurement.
{"material": "amorphous SiO₂/largely crystalline HfO₂ with an oxide layer of V", "family": "dipole layers between amorphous silica and largely crystalline hafnia", "design": {"dopant": "V", "codopant": null, "share": 50}, "added_cations_1e14_per_cm2": {"V": 7.26}, "method": "Learned potentials made this structure. NEP89 quenched the two films, and PET-MAD relaxed them, and then, with every mass set to 25 u, melted the middle of the stack at 5000 K, held it at 3200 K for 4.5 ps, cooled it to 1400 K in 9 ps and then to 100 K, and relaxed it. r²SCAN at 500 eV (PAW, Γ point, dipole correction) then relaxed it for up to 12 steps, towards 0.12 eV/Å. Atoms tagged 0 stayed where the potentials put them, and those tagged 2 moved as one body. The undoped stacks' and crystalline oxides' values were calculated beforehand in the DFT code, with the same PAW files. A threshold shift is the vacuum step of a blank, which is the same stack with a layer of HfO₂, less this stack's.", "check_against_measurements": "This method missed its check: for six elements, differences between mean shifts were 0.32 V off, where 0.25 was allowed and predicting no change gives 0.44. That supports a large change's direction, and not its size. The other quantities are unchecked. No measured shift was compared for V.", "limits": "There is no silicon channel, gate metal or fixed charge, and the layer was put at the interface by hand. The potentials have no explicit long-range electrostatics. PET-MAD's energies favour large dipoles more than r²SCAN's do, so it probably exaggerates differences between layers. The slab's free faces can set its gap. The melt's height is fixed by an assumed volume for each oxide, which the added thickness mostly repeats.", "note": "This is one small glass. Its step scatters from glass to glass by 0.6 to 1.2 V, depending on the layer, so only the mean of many is a prediction. A state's shares are as the DFT code divides it among the atoms, and another division would give other shares.", "zero_of_the_shifts": "The blank only adds HfO₂ to HfO₂, which should shift nothing, yet its vacuum step lies 0.26 ± 0.05 V from that of the stack with no layer, for an unknown cause. So the zero of these shifts is unsure by about that much, and those from the blank were mostly more negative than the measured ones.", "threshold_shift_of_all_cells_V": {"mean": -0.254, "standard_error": 0.067, "cells": 125, "mean_from_the_stack_with_no_layer": 0.003}, "r2SCAN": {"vacuum_step_hafnia_less_silica_eV": -0.439, "slab_gap_eV": 1.645, "highest_filled_state_shares": {"Si": 0.0, "O": 0.94, "Hf": 0.05, "V": 0.01}, "lowest_empty_state_shares": {"Si": 0.01, "O": 0.27, "Hf": 0.0, "V": 0.72}, "threshold_shift_V": -0.808, "largest_force_left_eV_per_angstrom": 0.205, "dopants": {"V": {"effective_coordination_number": 3.9, "oxygen_bond_angstrom": 1.726, "share_of_its_oxygens_on_Si": 0.14, "share_of_its_oxygens_on_Hf": 0.55}}, "Si_O_Si_bridges": 46, "oxygens_on_one_Si": 4, "O_O_bonds": 0}, "structure_from_the_learned_potentials": {"cell_angstrom": [10.5, 10.5, 30.0], "elements": "Si O O O O O O Si O Si O O Si O Si Si O O O O O O O Si O Si Si Si O Si O O Si O Si O O O Si Si O O O O O O Si Si O O O O O O Si Si O O O O O Si Si O O O O Si O Si O Si Hf O O Hf O O Hf Hf Hf O O Hf O O Hf O O O O O O Hf Hf O O Hf O O O O O O O O Hf O O Hf O O Hf Hf O O Hf O O O O O O Hf O Hf O O O Hf O O O Hf Hf Hf Hf O O O O O Hf Hf O O V O O O O O O V O O O O O O V V V O O O V O V O O V", "tags": "1110101010101110100110010101011000111110100101100001110011010011010000012111122211122211212122121112111211122212212212112221211112122121212122221111111111111111111111111111", "positions_angstrom": [[7.182, 4.101, 11.905], [2.782, 10.161, 11.263], [1.244, 6.518, 13.668], [4.388, 4.452, 6.113], [2.194, 7.546, 11.494], [7.135, 4.186, 6.046], [2.086, 2.223, 11.851], [8.097, 5.47, 6.421], [6.825, 2.555, 12.091], [2.338, 1.19, 5.857], [6.354, 1.301, 9.867], [5.652, 2.505, 7.49], [5.736, 7.484, 9.628], [7.159, 6.705, 9.779], [10.27, 7.223, 13.655], [0.326, 8.301, 8.482], [8.178, 8.93, 11.662], [5.387, 7.601, 8.091], [7.51, 8.94, 7.024], [6.368, 10.494, 12.302], [3.713, 6.036, 12.892], [2.685, 3.723, 7.825], [7.8, 0.941, 7.615], [1.196, 3.363, 11.135], [9.202, 10.196, 5.469], [6.034, 1.324, 11.461], [0.176, 9.542, 5.8], [2.184, 6.2, 12.379], [9.549, 5.746, 5.72], [3.134, 1.232, 11.135], [9.776, 6.999, 12.098], [5.148, 8.707, 5.829], [6.307, 1.23, 8.262], [0.181, 9.492, 7.414], [1.776, 8.967, 10.876], [6.04, 5.144, 12.274], [9.616, 8.054, 9.545], [4.692, 6.649, 10.547], [7.354, 5.236, 9.132], [5.132, 10.328, 6.085], [8.307, 4.223, 13.094], [1.743, 5.409, 5.885], [5.978, 4.854, 8.327], [1.678, 4.867, 11.544], [0.517, 6.892, 7.692], [3.324, 1.649, 9.573], [5.076, 6.425, 12.124], [0.481, 6.482, 6.118], [0.49, 7.967, 5.332], [2.345, 2.781, 5.4], [3.814, 0.568, 5.54], [5.933, 8.941, 10.29], [1.679, 8.718, 9.285], [10.207, 3.056, 11.737], [2.765, 4.144, 6.255], [6.256, 7.944, 6.76], [7.716, 4.271, 10.381], [5.882, 7.771, 12.617], [8.501, 5.274, 7.997], [4.508, 1.591, 11.832], [6.557, 0.323, 5.422], [7.849, 10.387, 6.353], [6.576, 8.996, 11.785], [0.284, 9.36, 11.399], [1.267, 0.123, 5.228], [1.098, 2.944, 9.569], [5.297, 0.058, 7.711], [2.272, 2.344, 8.57], [1.971, 1.234, 7.441], [5.749, 4.013, 6.936], [7.004, 6.656, 6.141], [9.553, 8.314, 11.146], [9.904, 2.206, 24.337], [2.582, 0.497, 21.194], [7.248, 3.898, 21.143], [2.881, 6.572, 19.481], [10.296, 1.011, 20.529], [3.507, 3.955, 24.764], [2.064, 7.454, 23.242], [4.655, 5.703, 24.33], [4.82, 3.716, 17.535], [0.743, 8.516, 16.505], [9.662, 3.224, 18.544], [9.903, 5.705, 24.346], [5.904, 5.704, 22.745], [5.946, 0.453, 24.711], [1.541, 0.499, 19.496], [5.251, 0.373, 20.526], [8.755, 7.456, 24.772], [9.503, 7.679, 20.711], [8.758, 0.462, 24.772], [7.768, 1.767, 18.946], [8.756, 3.954, 24.767], [4.653, 9.201, 24.336], [9.276, 9.731, 20.817], [0.654, 9.199, 22.76], [9.814, 0.098, 15.977], [4.039, 2.043, 20.871], [1.17, 1.552, 14.768], [0.698, 3.957, 24.71], [7.905, 0.617, 21.281], [10.458, 9.642, 19.035], [1.822, 7.154, 21.111], [3.182, 9.202, 22.948], [1.672, 4.91, 19.648], [5.394, 5.378, 16.376], [5.764, 5.238, 20.599], [8.434, 2.206, 22.948], [0.698, 0.455, 24.71], [7.32, 7.456, 23.238], [2.94, 3.63, 17.099], [3.506, 7.453, 24.763], [9.905, 9.205, 24.347], [0.132, 5.886, 20.701], [8.433, 9.208, 22.961], [3.178, 5.704, 22.947], [3.897, 9.43, 17.09], [0.661, 2.204, 22.754], [2.369, 2.384, 19.609], [8.881, 5.732, 19.461], [0.652, 5.708, 22.758], [3.185, 2.202, 22.953], [5.947, 3.96, 24.71], [8.892, 2.517, 20.636], [3.507, 0.452, 24.766], [6.006, 0.726, 18.622], [4.825, 0.664, 17.049], [0.93, 7.027, 18.74], [10.05, 4.018, 21.126], [7.321, 0.456, 23.244], [8.54, 4.271, 16.347], [8.432, 5.707, 22.957], [5.946, 7.45, 24.706], [1.32, 3.479, 18.233], [7.318, 3.957, 23.238], [5.7, 8.795, 20.548], [4.653, 2.204, 24.343], [4.445, 5.2, 18.897], [5.907, 2.21, 22.76], [4.344, 3.994, 21.247], [0.697, 7.456, 24.72], [5.907, 9.2, 22.753], [2.069, 3.953, 23.238], [2.07, 0.452, 23.239], [9.446, 6.422, 14.802], [7.649, 9.178, 19.731], [9.098, 10.196, 14.489], [4.484, 7.195, 20.574], [6.53, 6.814, 18.602], [10.107, 8.814, 13.938], [5.352, 9.245, 18.62], [1.197, 1.43, 17.526], [3.613, 7.304, 17.658], [9.506, 2.978, 13.297], [8.889, 7.749, 17.835], [6.618, 2.592, 16.85], [2.572, 10.112, 15.706], [2.636, 9.636, 18.588], [6.864, 4.288, 18.662], [9.0, 1.397, 13.655], [7.861, 3.244, 17.855], [8.13, 7.208, 19.379], [1.157, 0.541, 15.986], [5.47, 8.073, 16.209], [10.491, 3.754, 14.45], [6.989, 7.156, 21.06], [9.883, 4.946, 15.667], [4.981, 2.413, 19.088], [0.072, 8.252, 17.94], [0.543, 5.003, 16.818], [7.64, 9.704, 14.796], [5.289, 6.814, 17.259]]}, "structure_after_r2SCAN": {"cell_angstrom": [10.5, 10.5, 30.0], "elements": "Si O O O O O O Si O Si O O Si O Si Si O O O O O O O Si O Si Si Si O Si O O Si O Si O O O Si Si O O O O O O Si Si O O O O O O Si Si O O O O O Si Si O O O O Si O Si O Si Hf O O Hf O O Hf Hf Hf O O Hf O O Hf O O O O O O Hf Hf O O Hf O O O O O O O O Hf O O Hf O O Hf Hf O O Hf O O O O O O Hf O Hf O O O Hf O O O Hf Hf Hf Hf O O O O O Hf Hf O O V O O O O O O V O O O O O O V V V O O O V O V O O V", "tags": "1110101010101110100110010101011000111110100101100001110011010011010000012111122211122211212122121112111211122212212212112221211112122121212122221111111111111111111111111111", "positions_angstrom": [[7.249, 4.092, 11.934], [2.85, 10.129, 11.229], [1.353, 6.501, 13.654], [4.388, 4.452, 6.113], [2.24, 7.492, 11.424], [7.135, 4.186, 6.046], [2.1, 2.171, 11.84], [8.097, 5.47, 6.421], [6.888, 2.544, 12.083], [2.338, 1.19, 5.857], [6.369, 1.301, 9.861], [5.652, 2.505, 7.49], [5.771, 7.495, 9.626], [7.19, 6.712, 9.75], [10.371, 7.189, 13.755], [0.326, 8.301, 8.482], [8.22, 8.922, 11.649], [5.387, 7.601, 8.091], [7.51, 8.94, 7.024], [6.391, 10.494, 12.298], [3.773, 6.016, 12.868], [2.685, 3.723, 7.825], [7.8, 0.941, 7.615], [1.211, 3.326, 11.147], [9.202, 10.196, 5.469], [6.07, 1.326, 11.464], [0.176, 9.542, 5.8], [2.245, 6.17, 12.35], [9.549, 5.746, 5.72], [3.171, 1.21, 11.12], [9.803, 6.999, 12.203], [5.148, 8.707, 5.829], [6.307, 1.23, 8.262], [0.181, 9.492, 7.414], [1.822, 8.941, 10.868], [6.103, 5.14, 12.275], [9.67, 8.036, 9.598], [4.748, 6.638, 10.542], [7.361, 5.228, 9.14], [5.132, 10.328, 6.085], [8.36, 4.206, 13.133], [1.743, 5.409, 5.885], [5.978, 4.854, 8.327], [1.728, 4.824, 11.541], [0.517, 6.892, 7.692], [3.337, 1.652, 9.558], [5.138, 6.416, 12.118], [0.481, 6.482, 6.118], [0.49, 7.967, 5.332], [2.345, 2.781, 5.4], [3.814, 0.568, 5.54], [5.978, 8.944, 10.29], [1.684, 8.74, 9.268], [10.229, 3.024, 11.752], [2.765, 4.144, 6.255], [6.256, 7.944, 6.76], [7.748, 4.284, 10.393], [5.924, 7.771, 12.609], [8.501, 5.274, 7.997], [4.541, 1.607, 11.807], [6.557, 0.323, 5.422], [7.849, 10.387, 6.353], [6.628, 9.0, 11.79], [0.353, 9.325, 11.453], [1.267, 0.123, 5.228], [1.103, 2.927, 9.572], [5.297, 0.058, 7.711], [2.272, 2.344, 8.57], [1.971, 1.234, 7.441], [5.749, 4.013, 6.936], [7.004, 6.656, 6.141], [9.61, 8.291, 11.215], [10.207, 1.797, 24.539], [2.867, 0.147, 21.366], [7.561, 3.486, 21.361], [3.239, 6.206, 19.606], [10.601, 0.61, 20.711], [3.809, 3.545, 24.966], [2.367, 7.044, 23.444], [4.958, 5.294, 24.532], [5.254, 3.376, 17.712], [0.982, 8.642, 16.587], [10.056, 2.959, 18.458], [10.205, 5.296, 24.548], [6.207, 5.295, 22.947], [6.249, 0.044, 24.913], [1.867, 0.194, 19.65], [5.586, 0.005, 20.763], [9.058, 7.047, 24.974], [9.867, 7.238, 20.95], [9.061, 0.053, 24.974], [8.158, 1.535, 19.204], [9.058, 3.544, 24.969], [4.956, 8.791, 24.538], [9.658, 9.301, 21.093], [0.957, 8.789, 22.962], [9.708, -0.079, 16.316], [4.342, 1.672, 21.044], [1.071, 0.737, 14.79], [1.0, 3.547, 24.912], [8.231, 0.175, 21.486], [10.864, 9.191, 19.33], [2.151, 6.7, 21.244], [3.485, 8.793, 23.15], [1.924, 4.602, 19.645], [5.742, 5.07, 16.567], [6.067, 4.816, 20.806], [8.736, 1.797, 23.15], [1.001, 0.046, 24.912], [7.622, 7.046, 23.441], [3.378, 3.254, 17.233], [3.809, 7.044, 24.965], [10.208, 8.795, 24.55], [0.474, 5.437, 20.889], [8.736, 8.798, 23.163], [3.481, 5.294, 23.149], [4.365, 9.202, 17.275], [0.964, 1.795, 22.957], [2.688, 2.056, 19.72], [9.308, 5.372, 19.56], [0.955, 5.299, 22.961], [3.488, 1.793, 23.156], [6.25, 3.551, 24.913], [9.177, 2.073, 20.956], [3.81, 0.042, 24.969], [6.441, 0.417, 18.916], [5.332, 0.411, 17.295], [1.453, 6.831, 18.633], [10.386, 3.585, 21.27], [7.623, 0.047, 23.446], [8.832, 4.228, 16.531], [8.734, 5.297, 23.16], [6.249, 7.041, 24.908], [1.687, 3.126, 18.24], [7.62, 3.547, 23.441], [6.065, 8.409, 20.732], [4.956, 1.794, 24.545], [4.785, 4.826, 19.103], [6.21, 1.801, 22.962], [4.633, 3.607, 21.467], [0.999, 7.046, 24.922], [6.21, 8.79, 22.956], [2.371, 3.544, 23.44], [2.372, 0.043, 23.442], [9.69, 6.301, 14.94], [8.068, 8.752, 19.961], [9.294, 10.191, 14.727], [4.834, 6.844, 20.733], [6.942, 6.538, 18.724], [10.25, 8.752, 14.105], [5.777, 8.94, 18.829], [1.451, 1.062, 17.62], [4.065, 7.053, 17.863], [9.56, 2.941, 13.343], [9.326, 7.428, 18.026], [7.098, 2.375, 16.989], [3.033, 9.966, 15.921], [3.048, 9.429, 18.721], [7.22, 3.999, 18.89], [9.095, 1.4, 13.761], [8.286, 3.013, 18.049], [8.5, 6.827, 19.591], [1.416, -0.011, 16.179], [5.878, 7.802, 16.337], [10.63, 3.583, 14.486], [7.338, 6.722, 21.223], [10.161, 4.801, 15.771], [5.377, 2.094, 19.324], [0.438, 8.021, 18.052], [0.927, 4.707, 16.817], [7.781, 9.726, 14.722], [5.7, 6.543, 17.392]]}, "run_times": ["melt and quench of 2 cells with the learned potential PET-MAD, 64 runs (172 atoms): 2,081 to 5,936 s each on 4 vCPUs (AMD EPYC, Intel Xeon).", "r²SCAN relaxation, 128 runs (172 atoms): 104 to 733 s each on 16 vCPUs (AMD EPYC, Intel Xeon).", "HSE06 single point, 4 runs (172 atoms): 557 to 805 s each on 16 vCPUs (AMD EPYC)."]}